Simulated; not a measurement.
{"formula": "C16H36Ag2N4O5", "space_group": "C2", "property": "surface energy and band edges", "of": {"face": "(1 0 -1)", "termination": "H (out of 3 H), with H (out of CH3O) at 0.70 Å, C at 0.92 Å, CH2O (out of CH3O) at 1.58 Å, 2 H at 2.00 Å, 2 H (out of 3 H) at 2.19 Å and O at 2.34 Å beneath it as cut"}, "method": {"name": "r²SCAN+rVV10 on a slab, with HSE06 for the band edges that are marked so", "program": "dft", "known_error": "In our tests on ten faces, ionisation energies were on average 0.4 eV off in HSE06 and 0.8 in r²SCAN, and up to 1.1 and 1.7 too low (MgO), and seven faces' affinities 0.3 and 0.4 eV off on average, and up to 0.9 and 1.2; the surface energy is untested."}, "notes": ["The band edges are the crystal's own, and leave out the face's states in the gap.", "Layers, chains or molecules can stay where the learned potential left them, with forces under the limit, so the outer atoms' moves are unsure.", "The cut isn't flat, but goes round some atoms.", "The cut breaks only hydrogen bonds, 2.5 H···O (1.89 Å) per nm², for the two new faces together.", "The slab is bare and stoichiometric. A learned potential (PET-OMat) chose its cut and starting positions, from which r²SCAN+rVV10 relaxed it, with its middle held. A reconstruction may have been missed.", "The remaining notes are on the crystal's structure and ground state.", "r²SCAN+rVV10 puts Cu's and Ag's filled d levels too high, so such a compound's gap is typically 0.6 to 1.1 eV too narrow, and can close."], "values": {"surface_energy_J_per_m2": 0.14, "ionisation_energy_eV": 5.05, "electron_affinity_eV": 0.88, "ionisation_energy_hse06_eV": 5.82, "electron_affinity_hse06_eV": 0.44, "gap_at_face_eV": 4.01, "filled_surface_states_above_valence_top_eV": 0.16, "tensile_surface_stress_averaged_over_directions_N_per_m": 0.0, "outer_atoms_move_out_from_slab_middle_A": {"H": -0.21}}, "structure": {"cell": {"a": 19.713, "b": 5.146, "c": 13.553, "beta": 128.69}, "sites": [["Ag", "4c", 0.1675, -0.0044, 0.0795], ["C", "4c", 0.0065, 0.5055, 0.272], ["C", "4c", 0.0358, 0.2846, 0.8228], ["C", "4c", 0.1046, 0.0116, 0.5427], ["C", "4c", 0.1433, 0.1462, 0.6682], ["C", "4c", 0.172, 0.9889, 0.5221], ["C", "4c", 0.2087, 0.4789, 0.2439], ["C", "4c", 0.2246, 0.0069, 0.778], ["C", "4c", 0.2479, 0.3439, 0.3687], ["O", "2a", 0, 0.7914, 0], ["O", "4c", 0.0122, 0.1321, 0.1726], ["O", "4c", 0.1179, 0.271, 0.8951], ["N", "4c", 0.1321, 0.3356, 0.1389], ["N", "4c", 0.2369, 0.6447, 0.102], ["H", "4c", -0.0092, 0.6767, 0.7735], ["H", "4c", 0.0034, 0.9075, 0.0603], ["H", "4c", 0.0321, 0.5589, 0.6986], ["H", "4c", 0.0476, 0.1185, 0.465], ["H", "4c", 0.0727, 0.4562, 0.354], ["H", "4c", 0.0817, 0.8169, 0.5426], ["H", "4c", 0.0922, 0.4603, 0.0655], ["H", "4c", 0.0966, 0.1554, 0.6863], ["H", "4c", 0.096, 0.2746, 0.1655], ["H", "4c", 0.1443, 0.8962, 0.4315], ["H", "4c", 0.1605, 0.3477, 0.6655], ["H", "4c", 0.1892, 0.6775, 0.2479], ["H", "4c", 0.1916, 0.185, 0.5175], ["H", "4c", 0.1952, 0.5243, 0.0269], ["H", "4c", 0.1983, 0.331, 0.3811], ["H", "4c", 0.2062, 0.8081, 0.7842], ["H", "4c", 0.214, 0.1913, 0.9014], ["H", "4c", 0.2352, 0.6432, 0.6359]], "relaxed_in": "r²SCAN+rVV10", "starting_structure": "a measured one from the Crystallography Open Database", "slab": {"atoms": 189, "thickness_A": 20.3, "surface_cell": {"a": 5.15, "b": 15.44, "gamma": 90.0}}}, "ground_state": {"method": "r²SCAN+rVV10", "program": "dft", "energy_above_hull_meV_per_atom": 95, "magnetic_order": "none"}, "run_times": {"this_property": ["The learned potential PET-OMat, first guess at the structure, which DFT may not use (63 atoms): 28 s on 4 vCPUs (Intel Xeon).", "The learned potential PET-OMat, screening and relaxations of candidate slabs, 4 runs: from 5.5 min (at most 128 atoms, 1 face) to 21 min (at most 200 atoms, 9 faces) on 16 vCPUs, summing to 48 min.", "r²SCAN+rVV10 relaxation in a fixed cell, 6 runs (8 k-points, cell with vacuum): from 75 s (126 atoms, 10 steps) to 3.0 min (189 atoms, 9 steps) on 16 vCPUs, summing to 10 min.", "r²SCAN+rVV10 single point, 12 runs: from 12 s (126 atoms, 3 k-points, cell with vacuum) to 85 s (189 atoms, 8 k-points, cell with vacuum) on 16 vCPUs, summing to 7.0 min.", "r²SCAN+rVV10 single point with band energies, 5 runs: from 9 s (63 atoms, 16 k-points, bands at 1 k-point) to 2.0 min (126 atoms, 8 k-points, bands at 18 k-points, cell with vacuum) on 16 vCPUs, summing to 5.5 min.", "HSE06 single point with band energies (63 atoms, 16 k-points, bands at 3 k-points): 95 s on 16 vCPUs (Intel Xeon).", "HSE06 single point, 3 runs (cell with vacuum): from 57 s (63 atoms, 9 k-points) to 1.7 min (126 atoms, 9 k-points) on 16 vCPUs (AMD EPYC), summing to 3.8 min.", "Together these used 20 vCPU-hours.", "These runs were for 3 cuts of its faces together."]}}